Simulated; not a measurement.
{"formula": "Rb4Mg3H10", "space_group": "Cmce", "property": "point defect", "of": {"defect": "interstitial Rb"}, "method": {"name": "HSE06 supercell at one k-point, with the atoms held where r²SCAN left them after a search in PBEsol, and corrected for its size", "program": "VASP 6.6.1, with our DFT code for the band gap and the permittivities, and pydefect 0.10.1 for the correction"}, "notes": ["Charges from +1 to −1 were calculated, in a supercell of 102 atoms whose images lie 11.4 Å apart. There, at one mean-value k-point, away from Γ, VASP relaxed seven defect structures with PBEsol, and then, with r²SCAN, the best at each charge that the defect held. A relaxation stops, often at its first step in the second functional, once it is predicted to gain under 4 meV more in the first or 8 meV in the second, and that gain is counted. One that runs out of steps may have up to 50 meV left. The size correction (after Kumagai and Oba) uses a static permittivity of 6.8 to 10.8 by axis.", "Only its likeliest places were calculated, so a lower one may have been missed. Only the nearest neighbours are listed, so longer bonds may be left out.", "The remaining notes are on the crystal's structure and ground state.", "The gap in r²SCAN is typically 20 to 30% too narrow, by our tests."], "caution": "Some of these results are doubtful; see the notes after them.", "values": {"host_band_gap_eV": 4.46, "stable_charges": [1, 0], "further_charges_may_be_stable": true, "transition_levels": [{"charges": "+1/0", "above_valence_band_eV": null, "below_conduction_band_eV": null}]}, "structure": {"cell": {"a": 6.004, "b": 14.091, "c": 13.393}, "sites": [["Rb", "8f", 0, 0.04, 0.3611], ["Rb", "8f", 0, 0.243, 0.1042], ["Mg", "4a", 0, 0, 0], ["Mg", "8f", 0, 0.1239, 0.844], ["H", "8e", 0.25, 0.3856, 0.25], ["H", "8f", 0, 0.0252, 0.1447], ["H", "8f", 0, 0.2426, 0.3554], ["H", "16g", 0.2135, 0.0988, 0.9616]], "relaxed_in": "r²SCAN", "starting_structure": "a calculated one from the Materials Project"}, "ground_state": {"method": "r²SCAN", "program": "our DFT code", "energy_above_hull_meV_per_atom": 0, "magnetic_order": "none"}, "notes_on_the_results": {"notes": ["VASP then ran HSE06 on three of the defect's structures and on the perfect cell, with the atoms held. Those are the states that were stable in r²SCAN or might become so, and the hybrid hasn't tested any other charge. The valence-band top is the perfect cell's highest level, moved by r²SCAN's step from its k-point to the true top, and the gap of 4.5 eV is HSE06's by our DFT code.", "As the Fermi level rises through the gap, the defect's charge goes from +1 to 0. (+1/0) isn't settled: at a charge of 0, the study in r²SCAN, with self-interaction taken out, traps its electron, and the hybrid binds it less than that study does, and by under 0.6 eV if at all, on a structure from that study. It isn't known whether the defect can turn negative.", "Counting from the valence-band top, the study from r²SCAN's energies, in the same gap, has (+1/0) at 3.64 eV. That study's energy at a charge of 0 isn't plain r²SCAN's, whose self-interaction tends to spread a carrier. The trapped electron's energy is taken from its orbital, as calculated in the same structure without that carrier. Not all of that study's levels are settled.", "At a charge of +1, it has 5 H at 2.58 to 2.80 Å.", "With self-interaction taken out, the study in r²SCAN traps an electron 0.82 eV from the conduction-band bottom, at a charge of 0. Methods can differ by half an eV or more on such a carrier, even on one structure.", "These further numbers aren't settled. A state at a charge of 0 isn't counted, since a carrier is bound less than in r²SCAN with its self-interaction taken out. If it is counted, then by HSE06's own states, at +1 and 0, (+1/0) lies 0.33 eV below the conduction-band bottom. At a charge of 0 another structure lies 0.06 eV lower, but there a carrier has a wide orbital, which in so small a cell gains too much by exchange with itself.", "No starting structure put a second electron into the first one's distortion, so a state with two may lie lower than any here, which would deepen its level or add one.", "HSE06 often makes so wide a gap too narrow, by a few tenths of an eV or, in the widest, by over 2 eV, so levels may lie further from one edge or both than is given, and one just inside the true gap may be missed."], "on_the_method": {"known_error": "This sort of defect wasn't checked systematically, but donors' levels deeper than 0.1 eV were 0.3 eV from measured ones on average, and anion vacancies' 0.5 eV."}}, "run_times": {"this_property": ["Our DFT code, r²SCAN single point (34 atoms, 16 k-points): 17 s on 4 vCPUs (Intel Xeon).", "Our DFT code, HSE06 single point with band energies (34 atoms, 12 k-points, bands at 4 k-points): 3.0 min on 16 vCPUs (Intel Xeon).", "Our DFT code, r²SCAN single point with band energies (34 atoms, 40 k-points, bands at 4 k-points): 16 s on 16 vCPUs (Intel Xeon).", "Our DFT code, r²SCAN DFPT Γ-point phonons, permittivity and Born charges with their ground state (34 atoms, 16 k-points, further k-points of its own for the field's response): 1.7 min on 16 vCPUs (Intel Xeon).", "pydefect, finite-size charge corrections, 16 runs: 2 to 6 s each on 4 vCPUs, summing to 44 s.", "Its runs, timed or not, include those on the perfect crystal, and the semilocal search for the defect's structures."]}}